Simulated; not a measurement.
{"formula": "Ta3SiN", "space_group": "Cmcm", "property": "surface energy and work function", "of": {"face": "(0 0 1)", "terminations": ["Ta, with N at 0.41 Å beneath it as cut", "TaSi, with Ta at 1.61 Å beneath it as cut"]}, "method": {"name": "r²SCAN on a slab", "program": "dft", "known_error": "In our r²SCAN tests, work functions were 0.2 eV too low on average and up to 0.7 (37 faces of 16 crystals), and five elements' mean surface energies within 21% of measurement; compounds' are untested."}, "notes": ["The surface stress is rough: in our test on one face of a metal, it went from 0.8 to 1.9 N/m with the mesh and the thickness.", "The cut breaks 29.2 Ta–Ta (3.06 to 3.22 Å), 17.5 Ta–Si (2.60 to 2.68 Å) and 5.8 Ta–N (2.11 Å) bonds per nm², for the two new faces together.", "The slab's two sides differ, so its energy and stress are their means, and any pair of numbers is in the order of the terminations.", "The slab is bare and stoichiometric. A learned potential (PET-OMat) chose its cut and starting positions, from which r²SCAN relaxed it, with its middle held. A reconstruction may have been missed, and no other thickness was tried.", "The values leave out spin–orbit coupling."], "values": {"mean_surface_energy_J_per_m2": 2.49, "work_function_eV": [3.94, 3.81], "mean_tensile_surface_stress_averaged_over_directions_N_per_m": 4.0, "outer_atoms_move_out_from_slab_middle_A": [{"Ta": -0.16}, {"Ta": -0.16, "Si": 0.12}]}, "structure": {"cell": {"a": 3.314, "b": 10.337, "c": 8.103}, "sites": [["Ta", "4c", 0, 0.0583, 0.25], ["Ta", "8f", 0, 0.3612, 0.051], ["Si", "4c", 0, 0.7467, 0.25], ["N", "4a", 0, 0, 0]], "relaxed_in": "r²SCAN", "starting_structure": "a calculated one from the Alexandria database", "slab": {"atoms": 20, "thickness_A": 16.2, "surface_cell": {"a": 3.31, "b": 5.43, "gamma": 72.2}}}, "ground_state": {"method": "r²SCAN", "program": "dft", "energy_above_hull_meV_per_atom": 84, "magnetic_order": "none"}, "run_times": {"this_property": ["The learned potential PET-OMat, first guess at the structure, which DFT may not use (10 atoms): 10 s on 4 vCPUs (AMD EPYC).", "The learned potential PET-OMat, screening and relaxations of candidate slabs, 3 runs (at most 112 atoms): from 33 s (1 face) to 3.6 min (14 faces) on 16 vCPUs, summing to 4.8 min.", "r²SCAN relaxation in a fixed cell (50 atoms, 30 k-points, cell with vacuum, 6 steps): 5 s on one H100 GPU.", "r²SCAN relaxation in a fixed cell, 2 runs (cell with vacuum): 46 s (20 atoms, 121 k-points, 7 steps) and 50 s (70 atoms, 20 k-points, 6 steps) on 16 vCPUs (AMD EPYC).", "r²SCAN single point, 2 runs: 35 s (10 atoms, 1,568 k-points) and 3.8 min (50 atoms, 56 k-points, cell with vacuum) on 4 vCPUs.", "r²SCAN single point, 4 runs: from 16 s (10 atoms, 1,360 k-points) to 58 s (70 atoms, 42 k-points, cell with vacuum) on 16 vCPUs, summing to 2.4 min.", "Together these used 2.6 vCPU-hours and 5 s of an H100.", "These runs were for 3 cuts of its faces together."]}}